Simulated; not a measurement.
{"formula": "CsYTiS4", "space_group": "P2_1/m", "property": "band gap", "method": {"name": "HSE06, without phonons or spin–orbit coupling, but for the values that name the coupling", "program": "dft", "known_error": "In our tests on 150 semiconductors to which it gave 1 to 4 eV, HSE06 missed the measured gap by 0.3 eV on average, and was up to about 1 eV too narrow in ionic ones."}, "notes": ["HSE06's band edges were sought on its k-mesh, at points where the ground state's bands lie at or near their edges, and where its own levels pointed to a narrower gap. So a place that symmetry doesn't fix is usually taken from those bands, and is only rough.", "Coordinates of k are in the reciprocal axes of the conventional cell."], "values": {"band_gap_eV": 3.09, "gap_type": "indirect, but nearly direct", "valence_top_at": "zone-boundary point k = (0.5, 0, 0)", "conduction_bottom_at": "near k = (0.38, 0, −0.07)", "least_direct_gap_eV": 3.11, "least_direct_gap_at": "near k = (0.38, 0, −0.07)", "band_gap_with_spin_orbit_eV": 3.09}, "structure": {"cell": {"a": 6.542, "b": 6.748, "c": 9.426, "beta": 109.59}, "sites": [["Cs", "2e", 0.2373, 0.25, 0.4424], ["Y", "2e", 0.2846, 0.25, 0.9556], ["Ti", "2e", 0.7267, 0.25, 0.8373], ["S", "2e", 0.9303, 0.25, 0.6885], ["S", "2e", 0.9487, 0.25, 0.0723], ["S", "4f", 0.4877, 0.5042, 0.8062]], "relaxed_in": "r²SCAN+rVV10", "starting_structure": "a calculated one from the Alexandria database"}, "ground_state": {"method": "r²SCAN+rVV10", "program": "dft", "energy_above_hull_meV_per_atom": 33, "band_gap_eV": 2.4, "magnetic_order": "none"}, "notes_on_the_results": {"notes": ["At their nearest, the two edges' k-points lie 0.15 Å⁻¹ apart.", "Spin–orbit coupling doesn't change the gap in r²SCAN on this structure, and so is taken not to change HSE06's."]}, "run_times": {"this_property": ["HSE06 single point with band energies (14 atoms, 24 k-points, bands at 7 k-points): 19 s on 16 vCPUs (Intel Xeon).", "r²SCAN single point, 2 runs (14 atoms): 15 s (24 k-points) and 34 s (96 k-points) on 4 vCPUs (Intel Xeon).", "r²SCAN single point with band energies, 2 runs (14 atoms, 24 k-points): 16 s (bands at 86 k-points) and 17 s (bands at 59 k-points) on 16 vCPUs (Intel Xeon).", "r²SCAN+SOC single point with band energies (14 atoms, 24 k-points, with a search for the band edges over many further k-points): 9 s on 16 vCPUs (AMD EPYC).", "Together these used 20 vCPU-minutes.", "Of these, the runs added for a study of the band edges with spin–orbit coupling (methods run: r²SCAN, r²SCAN+SOC) used 14 vCPU-minutes.", "A calculation may also rest on runs that weren't added for it."]}}